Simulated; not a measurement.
{"formula": "Cr2Ir", "space_group": "Fd-3m", "property": "Bader charges", "method": {"name": "r²SCAN, with Bader's analysis of the density", "program": "our DFT code", "known_error": "In our tests on over 100 crystals, our DFT code's and VASP's mean charges of an element differed by 0.01 e in the median, and by about 0.3 e at most, in perchlorates, where our DFT code's match a calculation with all the electrons."}, "notes": ["A Bader charge is not an oxidation state: in a salt it's usually smaller, and in an alloy it also counts how the atoms share the space.", "Our own script averages the atoms' charges, and gives any maximum of the density on a bond between two like atoms of a non-metal or metalloid to those atoms.", "Electrons between the atoms, as in an electride, count as an atom's unless the density has a maximum there.", "The values leave out spin–orbit coupling.", "The remaining notes are on the crystal's structure and ground state.", "r²SCAN puts the magnetic metals Cr, Fe and Co too low in energy beside many of their compounds, so one that has been made can seem unstable, most of all where that element is among its competing phases."], "structure": {"origin_choice": 2, "cell": {"a": 6.631}, "sites": [["Cr", "16c", 0, 0, 0], ["Ir", "8b", 0.375, 0.375, 0.375]], "relaxed_in": "r²SCAN", "starting_structure": "a calculated one from the Open Quantum Materials Database"}, "values": {"mean_charges_e": {"Cr": 0.51, "Ir": -1.02}, "mean_basin_volumes_Å3": {"Cr": 9.3, "Ir": 17.8}}, "ground_state": {"method": "r²SCAN", "program": "our DFT code", "energy_above_hull_meV_per_atom": 212, "magnetic_order": "none"}, "run_times": {"this_property": ["Our DFT code, r²SCAN single point with Bader charges (6 atoms, 11×11×11 k-mesh): 13 s on 4 vCPUs (AMD EPYC)."]}}